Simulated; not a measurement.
{"formula": "Y2Co3Al9", "space_group": "Cmcm", "property": "surface energy and work function", "of": {"face": "(1 0 0)", "termination": "CoAl2, with Y at 0.12 Å beneath it as cut"}, "method": {"name": "r²SCAN on a slab", "program": "dft", "known_error": "In our r²SCAN tests, work functions were 0.2 eV too low on average and up to 0.7 (37 faces of 16 crystals), and five elements' mean surface energies within 21% of measurement; compounds' are untested."}, "notes": ["The slab has no spin, so any moment that Co would take up at the face is left out.", "The surface stress is rough: in our test on one face of a metal, it went from 0.8 to 1.9 N/m with the mesh and the thickness.", "The cut breaks 17.5 Y–Al (2.99 to 3.07 Å), 11.6 Co–Al (2.46 Å) and 5.8 Al–Al (2.73 Å) bonds per nm², for the two new faces together.", "The slab is bare and stoichiometric. A learned potential (PET-OMat) chose its cut and starting positions, from which r²SCAN relaxed it. A reconstruction may have been missed, and no other thickness was tried."], "structure": {"cell": {"a": 12.646, "b": 7.432, "c": 9.242}, "sites": [["Y", "8g", 0.1597, 0.1676, 0.25], ["Co", "4a", 0, 0, 0], ["Co", "8e", 0.329, 0, 0], ["Al", "4c", 0, 0.8736, 0.25], ["Al", "8f", 0, 0.3321, 0.0374], ["Al", "8g", 0.1073, 0.5538, 0.25], ["Al", "16h", 0.1688, 0.1667, 0.571]], "relaxed_in": "r²SCAN", "starting_structure": "a measured one from the Crystallography Open Database", "slab": {"atoms": 56, "thickness_A": 12.6, "surface_cell": {"a": 7.43, "b": 9.24, "gamma": 90.0}}}, "values": {"surface_energy_J_per_m2": 1.76, "work_function_eV": 4.03, "tensile_surface_stress_averaged_over_directions_N_per_m": 1.7, "outer_atoms_move_out_from_slab_middle_A": {"Al": 0.01, "Co": -0.15}}, "ground_state": {"method": "r²SCAN", "program": "dft", "energy_above_hull_meV_per_atom": 0, "magnetic_order": "none"}, "run_times": {"this_property": ["The learned potential PET-OMat, first guess at the structure, which DFT may not use (28 atoms): 15 s on 4 vCPUs (AMD EPYC).", "The learned potential PET-OMat, screening and relaxations of candidate slabs, 4 runs: from 1.9 min (at most 112 atoms, 1 face) to 7.7 min (at most 112 atoms, 12 faces) on 16 vCPUs (AMD EPYC), summing to 14 min.", "r²SCAN relaxation in a fixed cell (56 atoms, 20 k-points, cell with vacuum, 6 steps): 4 s on one H100 GPU.", "r²SCAN relaxation in a fixed cell (56 atoms, 25 k-points, cell with vacuum, 4 steps): 62 s on 16 vCPUs (AMD EPYC).", "r²SCAN single point, 5 runs: from 2.3 min (28 atoms, 8×8×8 k-mesh) to 9.4 min (56 atoms, 64 k-points, cell with vacuum) on 4 vCPUs, summing to 22 min.", "r²SCAN relaxation in a fixed cell (56 atoms, 20 k-points, cell with vacuum, 4 steps): 40 s on 16 vCPUs (AMD EPYC).", "r²SCAN single point (56 atoms, 48 k-points, cell with vacuum): 58 s on 16 vCPUs (AMD EPYC).", "Together these used 6.0 vCPU-hours and 4 s of an H100.", "These runs were for 3 cuts of its faces together."]}}